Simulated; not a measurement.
{"material": "amorphous Ti₀.₈Mg₀.₂O₁.₈ on 4H-SiC", "family": "amorphous insulators on GaN and silicon carbide", "design": {"channel": "4H-SiC", "host": "Ti", "guest": "Mg", "share": 0.2, "nitrogen": 0}, "what": "one cell of amorphous Ti₀.₈Mg₀.₂O₁.₈", "formula": "Mg8Ti32O72", "method": "Quenched from the melt with the learned potential PET-MAD, which also gave the vibrations, and relaxed with its cell in r²SCAN (our DFT code). The gap with vibrations is from one snapshot, so its difference from the gap at rest is noisy. A gap is at Γ. It passes over one filled level for every 20 anions, and up to as many empty ones that are spread over fewer than ten atoms. The number of empty levels that are passed over is 0 in r²SCAN, 0 in HSE06, and in dielectric-dependent PBE0 0 at rest and 2 in the snapshot. So those four gaps may not all end on the same level. With no empty level passed over in each, and the same filled ones, the gaps would be 3.61, 4.82, 5.63 and 5.35 eV. Our DFT code is version 0.2.0, and VASP is version 6.6.1, in our patched build r10. PET-MAD gives forces in two ways, as the gradient of its energy and by a quicker direct prediction, which needn't agree with it. This cell was quenched with the gradient, and the glasses in the method's own check against measurements with the direct forces. The optical permittivity is from r²SCAN in VASP.", "check_against_measurements": {"summary": "Barriers for holes were compared with 18 photoemission values from three groups, mostly of simple oxides on GaN. A change of insulator within one group's values was 0.63 eV off, against 1.03 eV for predicting no change, but among the metal oxides alone it was hardly better than predicting no change. Barriers for electrons failed the same check (1.6 eV off, no better than no change), and oxynitrides, the interface's own dipole and the other properties are unchecked.", "properties": {"barrier for holes": {"bar": "missed, with an error in a change of 0.63 eV, where 0.5 was allowed and predicting no change gives 1.03", "least_change_taken_as_resolved": "0.65 eV"}}, "failed": {"barrier for electrons": "an error in a change of 1.63 eV, against a bar of 0.50 and 1.60 for predicting no change"}}, "known_limit": "Against 12 measured cases on GaN and SiC, ten of this method's conduction edges were within about 0.8 eV, as often high as low. MgO's was about 3 eV too low, and that of an oxide of Al and Ti 1.5 eV too high. So a change in the barrier for electrons between insulators was no better than predicting none.", "caveats": ["By our own rule, a cell is partly crystallised if its cations' strongest Bragg peak is over half a perfect crystal's. Glassy ones have 0.15 to 0.4 of it, and some lie between.", "The hybrid's gaps of these glasses can miss those of real films by about 2 eV either way. Silica's is 9.9 eV against a measured 8.9 (Afanas'ev and Stesmans, 2000), and MgO's barriers on GaN are 2.3 eV for holes and 0.1 for electrons, against a measured 1.2 and 2.8 (Supardan and colleagues, 2019)."], "quench_ps": 13.8, "partly_crystallised": false, "density_g_cm3": 3.009, "optical_permittivity_zz": 3.945, "gap_ev": {"r2scan": 3.606, "hse06": 4.821, "dielectric_dependent_pbe0": 5.625, "dielectric_dependent_pbe0_with_vibrations": 5.492}, "cations": {"Mg": {"anions_around": 4.5, "median_bond_angstrom": 2.033}, "Ti": {"anions_around": 5.062, "median_bond_angstrom": 1.897}}, "largest_force_left_ev_angstrom": 0.05, "structure_from_learned_potential": {"lattice_angstrom": [[11.676, 0.0, 0.0], [0.0, 11.676, 0.0], [0.0, 0.0, 11.676]], "sites_fractional": [["O", 0.0693, 0.4256, 0.8254], ["O", 0.2284, 0.9123, 0.4407], ["O", 0.9935, 0.9518, 0.8037], ["Ti", 0.3183, 0.1642, 0.9002], ["Ti", 0.268, 0.6604, 0.9329], ["O", 0.1428, 0.4665, 0.4361], ["O", 0.2691, 0.6086, 0.7876], ["Ti", 0.5515, 0.793, 0.2435], ["Ti", 0.1701, 0.0378, 0.5671], ["O", 0.7484, 0.0535, 0.3616], ["Mg", 0.2966, 0.4886, 0.3567], ["O", 0.8568, 0.5469, 0.2743], ["O", 0.1529, 0.7817, 0.9318], ["Ti", 0.0436, 0.0657, 0.9038], ["Ti", 0.6067, 0.0105, 0.4502], ["Ti", 0.5477, 0.0553, 0.8505], ["Ti", 0.9947, 0.3293, 0.9196], ["O", 0.3313, 0.434, 0.6483], ["Ti", 0.548, 0.4435, 0.5046], ["O", 0.8316, 0.7788, 0.1852], ["O", 0.8423, 0.8126, 0.9392], ["O", 0.6287, 0.4233, 0.6454], ["Ti", 0.645, 0.5193, 0.7725], ["Ti", 0.3793, 0.9381, 0.6483], ["O", 0.8885, 0.3692, 0.4018], ["O", 0.845, 0.3536, 0.9203], ["O", 0.503, 0.5976, 0.7446], ["Mg", 0.3704, 0.2518, 0.6274], ["O", 0.5755, 0.8973, 0.8768], ["O", 0.3144, 0.2674, 0.79], ["O", 0.4355, 0.6609, 0.2403], ["O", 0.4513, 0.4115, 0.3533], ["O", 0.1543, 0.2581, 0.2015], ["O", 0.5896, 0.2098, 0.7937], ["O", 0.5096, 0.2824, 0.5193], ["Ti", 0.774, 0.9149, 0.2484], ["Ti", 0.0742, 0.8894, 0.367], ["O", 0.4638, 0.93, 0.508], ["O", 0.6371, 0.4413, 0.905], ["O", 0.2752, 0.2573, 0.0197], ["O", 0.6622, 0.4704, 0.4027], ["Ti", 0.1337, 0.6382, 0.4803], ["O", 0.8041, 0.5461, 0.7668], ["O", 0.6473, 0.6665, 0.261], ["O", 0.716, 0.0683, 0.8982], ["O", 0.0004, 0.1786, 0.0306], ["Ti", 0.7272, 0.4051, 0.0339], ["Ti", 0.3563, 0.9879, 0.3923], ["O", 0.0364, 0.9394, 0.0165], ["O", 0.2431, 0.6615, 0.5772], ["Ti", 0.9452, 0.2137, 0.6595], ["O", 0.6421, 0.8736, 0.3497], ["O", 0.4158, 0.7107, 0.9364], ["O", 0.6517, 0.2709, 0.2891], ["O", 0.8103, 0.5783, 0.0235], ["Mg", 0.7136, 0.9195, 0.9946], ["Ti", 0.2796, 0.1572, 0.1754], ["O", 0.4557, 0.1045, 0.9597], ["Mg", 0.7425, 0.1782, 0.1763], ["O", 0.2696, 0.0903, 0.3112], ["O", 0.6693, 0.4735, 0.1636], ["Ti", 0.5054, 0.2559, 0.3322], ["O", 0.3115, 0.1025, 0.5443], ["O", 0.0454, 0.765, 0.4458], ["O", 0.9397, 0.1659, 0.2732], ["O", 0.9862, 0.3605, 0.6256], ["O", 0.8438, 0.3317, 0.1658], ["O", 0.4272, 0.0512, 0.7455], ["O", 0.6639, 0.6815, 0.8504], ["O", 0.2589, 0.0176, 0.089], ["Ti", 0.7782, 0.4107, 0.301], ["Ti", 0.8163, 0.6595, 0.8894], ["Ti", 0.0007, 0.4337, 0.4904], ["Ti", 0.9997, 0.2591, 0.1609], ["O", 0.9858, 0.1952, 0.825], ["O", 0.4987, 0.0954, 0.3717], ["Mg", 0.5468, 0.5312, 0.2697], ["Ti", 0.2117, 0.3978, 0.0848], ["O", 0.2275, 0.6503, 0.347], ["Mg", 0.2421, 0.4305, 0.8047], ["O", 0.683, 0.2565, 0.0293], ["Ti", 0.7781, 0.6353, 0.1787], ["O", 0.7957, 0.2357, 0.7226], ["O", 0.3996, 0.8731, 0.2818], ["O", 0.2694, 0.4644, 0.1983], ["Mg", 0.6481, 0.2355, 0.6299], ["Ti", 0.1781, 0.8864, 0.0757], ["O", 0.2498, 0.5035, 0.972], ["Ti", 0.3045, 0.7423, 0.2475], ["O", 0.4593, 0.5704, 0.5157], ["O", 0.921, 0.9299, 0.3198], ["O", 0.1465, 0.8572, 0.2282], ["O", 0.9972, 0.5728, 0.5599], ["O", 0.2255, 0.9305, 0.6666], ["O", 0.9684, 0.6802, 0.8252], ["O", 0.7663, 0.0153, 0.1341], ["Ti", 0.5174, 0.7524, 0.8313], ["O", 0.6449, 0.0734, 0.5766], ["O", 0.0885, 0.1427, 0.6415], ["O", 0.0496, 0.0251, 0.4532], ["Ti", 0.9978, 0.8254, 0.89], ["Ti", 0.9033, 0.0808, 0.3951], ["Mg", 0.9709, 0.5326, 0.728], ["O", 0.4332, 0.8074, 0.7101], ["O", 0.1907, 0.073, 0.8767], ["O", 0.0479, 0.3926, 0.0632], ["Ti", 0.3668, 0.5821, 0.6502], ["O", 0.2692, 0.7445, 0.0965], ["O", 0.8833, 0.1562, 0.5302], ["O", 0.4167, 0.2269, 0.2066], ["O", 0.6143, 0.8479, 0.1218], ["Ti", 0.7265, 0.2185, 0.8672]]}, "structure_after_r2scan": {"lattice_angstrom": [[11.464, -0.034, 0.236], [-0.034, 11.559, -0.39], [0.236, -0.39, 12.004]], "sites_fractional": [["O", 0.0695, 0.401, 0.8367], ["O", 0.2252, 0.9175, 0.4391], ["O", 0.0034, 0.9334, 0.8095], ["Ti", 0.3264, 0.1671, 0.8886], ["Ti", 0.2689, 0.6541, 0.9414], ["O", 0.1356, 0.4731, 0.4299], ["O", 0.2587, 0.6045, 0.7951], ["Ti", 0.55, 0.796, 0.2326], ["Ti", 0.1696, 0.0367, 0.575], ["O", 0.7598, 0.0692, 0.3643], ["Mg", 0.2892, 0.4913, 0.3491], ["O", 0.8588, 0.5443, 0.2582], ["O", 0.1503, 0.7706, 0.9436], ["Ti", 0.0398, 0.058, 0.9088], ["Ti", 0.6084, 0.0238, 0.4419], ["Ti", 0.558, 0.0494, 0.8422], ["Ti", 0.9925, 0.3214, 0.9383], ["O", 0.3082, 0.4342, 0.6449], ["Ti", 0.5446, 0.4477, 0.501], ["O", 0.8373, 0.7845, 0.183], ["O", 0.8373, 0.8072, 0.9384], ["O", 0.6255, 0.4166, 0.6356], ["Ti", 0.6375, 0.5126, 0.768], ["Ti", 0.3925, 0.9224, 0.6406], ["O", 0.8754, 0.386, 0.4132], ["O", 0.8455, 0.366, 0.9378], ["O", 0.4934, 0.5847, 0.7454], ["Mg", 0.3557, 0.2649, 0.6131], ["O", 0.5795, 0.8905, 0.867], ["O", 0.3286, 0.2672, 0.7821], ["O", 0.4373, 0.6625, 0.2333], ["O", 0.4457, 0.4195, 0.3459], ["O", 0.1728, 0.2648, 0.1959], ["O", 0.6125, 0.197, 0.7979], ["O", 0.4891, 0.2935, 0.5014], ["Ti", 0.7864, 0.9291, 0.2467], ["Ti", 0.0722, 0.8876, 0.3762], ["O", 0.4662, 0.9373, 0.4998], ["O", 0.6125, 0.4454, 0.9003], ["O", 0.2905, 0.2572, 0.0147], ["O", 0.6571, 0.4839, 0.3971], ["Ti", 0.1259, 0.6427, 0.4854], ["O", 0.8039, 0.5271, 0.77], ["O", 0.6499, 0.672, 0.2616], ["O", 0.7276, 0.0558, 0.8982], ["O", 0.005, 0.1722, 0.0405], ["Ti", 0.7036, 0.4192, 0.0173], ["Ti", 0.3519, 0.0022, 0.3899], ["O", 0.033, 0.9373, 0.0181], ["O", 0.2299, 0.6646, 0.5868], ["Ti", 0.9515, 0.223, 0.6709], ["O", 0.6471, 0.8892, 0.3296], ["O", 0.4148, 0.7157, 0.9317], ["O", 0.6482, 0.2759, 0.2883], ["O", 0.7891, 0.5822, 0.0188], ["Mg", 0.7064, 0.9149, 0.9938], ["Ti", 0.2877, 0.1533, 0.1662], ["O", 0.4569, 0.0998, 0.9486], ["Mg", 0.7254, 0.186, 0.1584], ["O", 0.2723, 0.0893, 0.2997], ["O", 0.6653, 0.466, 0.1606], ["Ti", 0.499, 0.2623, 0.3291], ["O", 0.2983, 0.1174, 0.5309], ["O", 0.0334, 0.7637, 0.4475], ["O", 0.9895, 0.1779, 0.3034], ["O", 0.0072, 0.3653, 0.6295], ["O", 0.8524, 0.3062, 0.1889], ["O", 0.4436, 0.0388, 0.735], ["O", 0.6633, 0.6766, 0.8318], ["O", 0.2566, 0.0069, 0.0848], ["Ti", 0.7794, 0.4141, 0.3014], ["Ti", 0.8123, 0.6511, 0.885], ["Ti", 0.9972, 0.4337, 0.4975], ["Ti", 0.0077, 0.2554, 0.1726], ["O", 0.9495, 0.1779, 0.8464], ["O", 0.498, 0.0998, 0.3669], ["Mg", 0.5461, 0.5353, 0.2702], ["Ti", 0.2192, 0.3974, 0.085], ["O", 0.2321, 0.6581, 0.3581], ["Mg", 0.2442, 0.4245, 0.8079], ["O", 0.6833, 0.259, 0.0188], ["Ti", 0.78, 0.6394, 0.176], ["O", 0.8047, 0.2631, 0.7316], ["O", 0.3976, 0.8752, 0.2798], ["O", 0.2732, 0.4794, 0.1924], ["Mg", 0.6634, 0.2446, 0.6429], ["Ti", 0.1714, 0.8776, 0.0835], ["O", 0.2555, 0.4953, 0.9701], ["Ti", 0.3014, 0.7415, 0.2485], ["O", 0.4524, 0.5714, 0.5254], ["O", 0.9333, 0.9448, 0.3151], ["O", 0.1451, 0.8552, 0.2341], ["O", 0.9907, 0.5746, 0.569], ["O", 0.2362, 0.9318, 0.6599], ["O", 0.9707, 0.6626, 0.8343], ["O", 0.7604, 0.0184, 0.134], ["Ti", 0.5148, 0.7469, 0.8208], ["O", 0.6439, 0.0929, 0.5663], ["O", 0.0889, 0.1384, 0.6675], ["O", 0.0383, 0.0167, 0.4783], ["Ti", 0.9981, 0.816, 0.8975], ["Ti", 0.9151, 0.0948, 0.4036], ["Mg", 0.9771, 0.5137, 0.7354], ["O", 0.4345, 0.7879, 0.6969], ["O", 0.1877, 0.0847, 0.8772], ["O", 0.0514, 0.3888, 0.0755], ["Ti", 0.3502, 0.584, 0.6545], ["O", 0.2654, 0.7353, 0.1004], ["O", 0.8906, 0.1755, 0.5405], ["O", 0.4262, 0.2203, 0.1978], ["O", 0.6037, 0.832, 0.1049], ["Ti", 0.7516, 0.2059, 0.8728]]}, "run_times": ["r²SCAN and HSE06 on the channel's crystal in our DFT code (8 atoms): 8 s on 16 vCPUs (Intel Xeon).", "melt and quench of the insulator on the channel with PET-MAD, 10 runs (278 atoms): 1,102 to 1,633 s each on 16 vCPUs (AMD EPYC).", "r²SCAN relaxation of the stack in our DFT code, 10 runs (374 atoms): 204 to 408 s each on 16 vCPUs (AMD EPYC, Intel Xeon).", "melt, quench and vibrations of the glass with PET-MAD, on its energy's gradient, 6 runs (112 atoms): 3,389 to 3,676 s each on 4 vCPUs (AMD EPYC).", "r²SCAN relaxation of the glass in our DFT code, 6 runs (112 atoms): 156 to 773 s each on 16 vCPUs (AMD EPYC).", "levels of the glass in our DFT code, once with HSE06 and twice with dielectric-dependent PBE0, 6 runs (112 atoms): 313 to 593 s each on 16 vCPUs (AMD EPYC, Intel Xeon)."]}